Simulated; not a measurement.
{"formula": "Ba8IrPtAu2", "space_group": "P2/m", "property": "Mössbauer parameters", "of": {"nucleus": "197Au"}, "method": {"name": "r²SCAN", "program": "dft", "known_error": "Those of linear gold(I) were 11 to 38% too small, and those of square-planar gold(III) up to 1.9 mm/s off, most of all where the measured one is near zero."}, "notes": ["Spin–orbit coupling is left out, which can move the gradients at and beside Ir, Pt and Au. In our tests it moved some heavy elements' by next to nothing, and Bi's in Bi₂Se₃ by over half.", "The line was fitted to shifts from −1.47 to +2.45 mm/s, so one outside that range may be further off."], "structure": {"cell": {"a": 7.589, "b": 9.416, "c": 7.656, "beta": 90.67}, "sites": [["Ba", "2m", 0.2726, 0, 0.2946], ["Ba", "2n", 0.2804, 0.5, 0.3019], ["Ba", "4o", 0.2005, 0.2432, 0.8195], ["Ir", "1a", 0, 0, 0], ["Pt", "1b", 0, 0.5, 0], ["Au", "2l", 0.5, 0.2483, 0.5]], "relaxed_in": "r²SCAN", "starting_structure": "a calculated one from the Alexandria database"}, "values": {"sites": {"Au": {"isomer_shift_mm_per_s": null, "quadrupole_splitting_mm_per_s": 0.94, "Vzz_1e21_V_per_m2": 8.41, "asymmetry": 0.55, "Vzz_axis": "along b"}}}, "ground_state": {"method": "r²SCAN", "program": "dft", "energy_above_hull_meV_per_atom": null, "magnetic_order": "none"}, "notes_on_the_results": {"notes": ["The parameters are for atoms at rest. Velocities are for the γ ray of 77.3 keV. The splitting has the sign of eQVzz, for the ground level's tabulated quadrupole moment Q of +547 mb (Stone, IAEA, INDC(NDS)-0833, 2021).", "At Au the isomer shift comes out as +8.64 mm/s.", "By Löwdin's projections in the DFT code, Au's d orbitals hold 9.71 electrons, and dxy + dx²−y² − (dxz + dyz)/2 − dz² is 0.00, with z along the axis of Vzz. These counts move charge from anions to cations, so they compare only between sites with like neighbours, and to about 0.03 electron. A positive imbalance makes Vzz more positive, but uneven p orbitals, which aren't counted, often outweigh it.", "The isomer shift is against a source in Pt, from the density at the nucleus by a straight line that is fitted to the measured shifts of 12 sites. It misses those by nearly a fifth of their range, so the shift isn't given as a value.", "The remaining notes are on the crystal's structure and ground state.", "We don't give the energy above the hull, which is in doubt."]}, "run_times": {"this_property": ["r²SCAN single point with electric field gradients (12 atoms, 360 k-points): 3.5 min on 4 vCPUs (Intel Xeon).", "r²SCAN single point with electric field gradients on a coarser k-mesh as a check (12 atoms, 160 k-points): 69 s on 4 vCPUs (Intel Xeon).", "r²SCAN single point (12 atoms, 160 k-points): 34 s on 16 vCPUs (AMD EPYC).", "Together these used 28 vCPU-minutes."]}}